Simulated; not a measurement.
{"property": "binding of a point defect to a dislocation", "host": "Ge", "host_structure": "diamond-cubic", "dislocation": "90° Shockley partial", "burgers_vector": "1/6⟨112⟩, 2.32 Å long", "line": "⟨110⟩", "glide_plane": "{111}", "form": "glide set, with the single-period reconstruction, which in r²SCAN lies 0.05 eV/Å above the lowest form found", "defect": "Co in place of Ge", "series": ["Substitutes for Ge, and its vacancy, at the 90° Shockley partial (single period) in Ge, by defect", "Co in place of Ge at the dislocations of Ge, by dislocation", "Substitutional Co at the 90° Shockley partial (single period) in diamond-cubic elements, by host"], "definition": "The defect's energy in the perfect crystal less that at its best place found at the core, each over the same cell without it, so that a positive value means attraction. The defect is defined by the atoms added and removed, and may take any shape. The main value has the Fermi level at the middle of each method's own gap, and on each side the charge that HSE06 makes stable there, among those found. The cores' own bands keep their filling.", "cell": "A periodic cell of 576 atoms, 16.1 Å long along the line, has two straight dislocations of opposite sign, joined by a ribbon of intrinsic stacking fault. Each lies 20 Å from the nearest other, and the cell was strained to cancel its mean stress, except along the line. One dislocation takes the defect.", "method": "Plane-wave PAW DFT in our DFT code, at 0 K, with no vibrations or spin–orbit coupling. Every run has a cutoff of 330 eV (the middle of its fade, and below the program's default for many elements), with our DFT code's larger frozen core for Ge, and Gaussian smearing of 0.01 eV. r²SCAN relaxed the structures, at its own lattice. The values in HSE06 and a dielectric-dependent r²SCAN hybrid (5.6% exact exchange, which is 1/ε∞ in r²SCAN) are single points on those. Each supercell's energy follows our DFT code's search for lower electronic states, magnetic ones included. The reference is a perfect supercell of 576 atoms with the same length along the line. Forces are under 0.02 eV/Å, at the k-point (¼, ¼, ¼). Charged cells have Kumagai and Oba's correction, with r²SCAN's static permittivity (a mean of 17.7), and the two cells are aligned by the potential at the atoms farthest from the cores. A charge counts only where our own test finds its carriers bound to the defect, and not spread through the cell or along a core. A carrier that only a hybrid's own relaxation would trap is missed.", "search": "At the core the learned potential PET-OMat made 66 relaxations, from unlike sites and from random leaps. At each charge of the main search another learned potential relaxed 46 starts. DFT relaxed 21 structures: the lowest of those and some sites picked for their strain or bonding, and at other charges its own lowest and some with a bond opened, and some for their likeness to the crystal's best. The perfect crystal was searched likewise, with 6 in DFT.", "known_errors": "This kind of calculation missed its small check against measurements. In Si, r²SCAN binds neutral O 44% and neutral B 90% more strongly than measured, and neutral Au 53% more weakly, though measurements average over sites. A weaker check of sites, mostly against images of nitride alloys, passed with 9 of 10: in eight cases in GaN, AlN and diamond (four from one experiment) r²SCAN puts the solute on the observed side of the core, as its size alone would, and in GaN it picks the dislocation that gathers more Al, but not the one that gathers more Mg. Binding energies in other hosts, and the charge levels, are unchecked. In 15 repeats, a cell with 1.8 times the atoms changed r²SCAN's binding by 0.025 eV (3%) on average, and by up to 0.08 eV (20%) for a charged dopant in GaAs. In 5, a longer line changed it by 0.016 eV (1%) on average. In 29 random cases, two searches from different seeds, one twice as wide and neither with exchanges of atoms, gave main values within 0.05 eV in 25. For a vacancy and an interstitial in SiC they differed by 0.6 and 0.7 eV (19 and 66%). In 6 cases the energy at some charge differed by over 0.1 eV, so the other charges and the levels are less sure. On 67 bindings in 14 semiconductors, r²SCAN in VASP differed by 0.024 eV (2%) on average, and at most by 0.18 eV (43%), for Cu in InP. That leaves out five in which VASP ended in another spin state, and those in which it gave no value. In 58 tests of r²SCAN, PBEsol and RPBE on small cells, these settings gave forces within 0.5% of those at 600 eV with the default cores.", "doubts": ["Some of these results are doubtful; see the notes after them."], "charge": {"at_the_core": -1, "in_the_perfect_crystal": -2}, "binding_energy_eV": {"r²SCAN": 0.83, "HSE06": 0.9, "dielectric-dependent r²SCAN hybrid": 0.86}, "agreement": "All find attraction. They span 0.07 eV, or 8% of their mean size.", "by_charge": {"+1": {"r²SCAN at the core": "leaves holes in a band", "r²SCAN in the perfect crystal": "leaves holes in a band"}, "0": {"r²SCAN at the core": "4 Ge at 2.27–2.30 Å, 1.0 μB, and metastable, as freeing carriers to a band gains 0.48 eV", "r²SCAN in the perfect crystal": "4 Ge at 2.31–2.32 Å, 1.0 μB"}, "−1": {"r²SCAN at the core": "4 Ge at 2.31–2.41 Å, 2.0 μB", "r²SCAN in the perfect crystal": "4 Ge at 2.32 Å, 2.0 μB", "binding_eV": {"r²SCAN": 0.77, "HSE06": 1.04}}, "−2": {"r²SCAN at the core": "4 Ge at 2.26–2.36 Å, 1.0 μB", "r²SCAN in the perfect crystal": "4 Ge at 2.32 Å, 3.0 μB", "binding_eV": {"r²SCAN": 0.68, "HSE06": 0.57}}}, "charge_levels": {"about": "Transitions between the charges that count, in eV above the perfect crystal's valence edge, so with no shallow, hydrogen-like ones. HSE06 has only the charges that r²SCAN makes stable in or near its gap, at the core or in the crystal. The core's are given only within the window in which the clean core stays neutral, as judged by the clean array's bands and by opening a bond to trap two carriers.", "r²SCAN": {"crystal's_gap": 0.34, "in_the_perfect_crystal": {"0/−1": 0.12, "−1/−2": 0.24}, "window": [0.02, 0.25], "at_the_core": "none found", "binding_eV_with_the_Fermi_level_at_the_window's_ends": [0.67, 0.76]}, "HSE06": {"crystal's_gap": 0.77, "in_the_perfect_crystal": {"0/−1": 0.11, "−1/−2": 0.25}, "window": [0.04, 0.61], "at_the_core": "none found", "binding_eV_with_the_Fermi_level_at_the_window's_ends": [0.97, 0.68]}}, "by_place": {"about": "r²SCAN's binding at each unlike place that it relaxed, with the charge 0 there and in the perfect crystal. It leaves out 6 where the defect didn't hold that charge or the other dislocation changed, which may be lower.", "columns": ["x from the core's middle (Å)", "y", "the clean site's volume (% over the crystal's)", "nearest atoms", "binding (eV)"], "rows": [[-0.4, -3.9, -6.1, "4 Ge at 2.27–2.30 Å", 0.17], [10.1, 9.4, 0.1, "4 Ge at 2.32 Å", 0.06, "between the dislocations"]]}, "structures_in_r²SCAN": {"about": "Of the main states. Atoms are given in Å from the guest, with z along the line, and at the core y normal to {111}. The crystal's nearest neighbours are 2.46 Å apart. A Löwdin charge depends on its basis, and suits only a comparison of the two places.", "clean_core": {"period_ang": 4.02, "in_8.03_ang_of_line": {"rings_of_3_4_5_or_7_atoms": {"5": 2, "7": 6}, "atoms_without_their_four_usual_neighbours": {}}, "shortest_and_longest_bonds_ang": {"Ge–Ge": [2.4, 2.56]}, "least_and_greatest_bond_angle_deg": [96, 134]}, "at_the_core": {"ang_from_the_core's_middle": 1.4, "side": "the extra half-plane's (compressed)", "clean_site's_Voronoi_volume_percent_over_the_crystal's": -0.6, "clean_site's_neighbours": {"Ge": 4}, "electron's_potential_energy_at_the_clean_site_over_the_far_atoms'_eV": 0.05, "nearest_atoms": "4 Ge at 2.31–2.41 Å", "ang_off_its_site": 0.22, "host_atoms_that_moved_over_0.3_bonds": 0, "Lowdin_charge_e": 0.72, "moment_added_to_the_cell_muB": 2.0, "guest's_Hirshfeld_moment_muB": 1.72, "charge_correction_eV": 0.04, "atoms": ["Co 0.00 0.00 0.00", "Ge 0.85 0.80 1.99", "Ge 1.21 0.74 -1.90", "Ge 0.48 -2.30 -0.42", "Ge -2.06 -0.21 1.24", "Ge -3.11 0.76 -0.80", "Ge -2.19 -0.20 -2.96", "Ge 0.71 3.27 1.65", "Ge 3.35 0.01 1.74", "Ge -1.64 -3.43 -0.57", "Ge 0.18 -0.17 -3.90", "Ge 1.60 -3.28 1.55", "Ge -2.70 -2.57 1.43", "Ge 0.78 3.18 -2.39", "Ge -0.50 4.02 -0.43", "Ge 0.06 -0.17 4.17", "Ge 3.56 0.04 -2.26", "Ge 1.63 -3.34 -2.33", "Ge -2.92 3.24 -0.56"]}, "in_the_perfect_crystal": {"nearest_atoms": "4 Ge at 2.32 Å", "ang_off_its_site": 0.0, "host_atoms_that_moved_over_0.3_bonds": 0, "Lowdin_charge_e": 0.74, "moment_added_to_the_cell_muB": 3.0, "guest's_Hirshfeld_moment_muB": 1.98, "charge_correction_eV": 0.16, "atoms": ["Co 0.00 0.00 0.00", "Ge 1.09 -0.77 1.89", "Ge 1.09 -0.77 -1.89", "Ge 0.00 2.32 0.00", "Ge -2.19 -0.77 0.00", "Ge 0.03 -0.02 -3.98", "Ge 0.03 -0.02 3.98", "Ge 2.27 3.27 0.00", "Ge -3.46 -0.02 -1.97", "Ge -1.13 3.27 -1.97", "Ge -1.13 3.27 1.97", "Ge -2.33 -3.23 0.00", "Ge -3.46 -0.02 1.97", "Ge 3.43 -0.02 2.02", "Ge 3.43 -0.02 -2.02", "Ge 1.17 -3.23 -2.02", "Ge 1.17 -3.23 2.02"]}}, "notes_on_the_results": {"doubts": ["With the guest replaced by Ge again, the dislocation relaxed up to 0.39 eV below the clean cell in r²SCAN. In every method such a fall is taken off the binding of each state whose core has changed in that way, which the main one's hasn't. A state that is only about halfway there is unsure by the whole fall, and a level includes any difference between its two charges' falls.", "Our DFT code warned of changed_orbitals in r²SCAN.", "Our DFT code warned of gap_may_close in HSE06 and the dielectric-dependent r²SCAN hybrid."]}, "run_times": ["r²SCAN relaxation of the host alone in the dipole's cell, with a search for lower electronic states, in our DFT code (576 atoms): 386 s on 32 vCPUs (AMD EPYC).", "a search of a defect's sites and shapes, with the learned potential PET-OMat, 2 runs (576 atoms): 94 to 199 s each on 16 vCPUs (Intel Xeon).", "r²SCAN relaxation of the defect in the dipole's cell, with a search for lower electronic states, in our DFT code, 21 runs (576 atoms): 52 to 127 s each on one H100.", "relaxations with a learned potential, and not DFT, 7 runs (576 atoms): 4 to 11 s each on one shared H100.", "r²SCAN relaxation of the host after the guest has left, in the dipole's cell, with a search for lower electronic states, in our DFT code (576 atoms): 27 s on one H100.", "HSE06 single point of the defect in the dipole's cell, with a search for lower electronic states, in our DFT code, 3 runs (576 atoms): 82 to 325 s each on one H100.", "HSE06 single point of the host alone in the dipole's cell, with a search for lower electronic states, in our DFT code (576 atoms): 48 s on one H200.", "r²SCAN relaxation of carriers that the clean core traps, in the dipole's cell, with a search for lower electronic states, in our DFT code, 2 runs (576 atoms): 402 to 1,248 s each on 32 vCPUs (AMD EPYC).", "dielectric-dependent r²SCAN hybrid single point of the defect in the dipole's cell, with a search for lower electronic states, in our DFT code (576 atoms): 313 s on one H100.", "dielectric-dependent r²SCAN hybrid single point of the host alone in the dipole's cell, with a search for lower electronic states, in our DFT code (576 atoms): 57 s on one H200.", "r²SCAN relaxation of the host alone in the perfect supercell, with a search for lower electronic states, in our DFT code (576 atoms): 359 s on 32 vCPUs (AMD EPYC).", "r²SCAN relaxation of the defect in the perfect supercell, with a search for lower electronic states, in our DFT code, 6 runs (576 atoms): 49 to 112 s each on one H100.", "HSE06 single point of the defect in the perfect supercell, with a search for lower electronic states, in our DFT code, 3 runs (576 atoms): 71 to 89 s each on one H100.", "HSE06 single point of the host alone in the perfect supercell, with a search for lower electronic states, in our DFT code (576 atoms): 46 s on one H200.", "dielectric-dependent r²SCAN hybrid single point of the defect in the perfect supercell, with a search for lower electronic states, in our DFT code (576 atoms): 83 s on one H100.", "dielectric-dependent r²SCAN hybrid single point of the host alone in the perfect supercell, with a search for lower electronic states, in our DFT code (576 atoms): 62 s on one H200."]}